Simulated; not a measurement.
{"series": "The residual resistivity of Ta (bcc) with N between the sites", "what_changes": "their number", "about": "These values are gathered from the members' own records, and the series may have further members that aren't given here. A pair of members is compared in the methods that have both. The methods disagree on it if two put it in opposite orders, each by more than any stated margin, and it's otherwise too close to tell if one is within that margin. Signs are counted likewise. A percentage is null where the mean size is within the margin. Agreement between methods doesn't show that they're right.", "quantities": [{"quantity": "the residual resistivity, in µΩ·cm", "methods_and_checks": ["The Kubo–Greenwood formula on plane-wave DFT in VASP, with our own extrapolation from an added scattering rate η to none, in three random supercells of about 200 sites, with their atoms at rest after relaxations by a learned potential and then PBEsol. That potential alone chose the place between the sites. The cells' scatter leaves a value unsure by several per cent or more, in all the methods alike, so close members' order is unsure. We didn't calculate whether a crystal would hold so much disorder. We compared about 680 of our results with about 3 defects for each 100 sites, in PBEsol, with the dilute limit by another method and program, which they needn't match exactly. In hosts with ample carriers, about 530 defects with no spin gave a median of 0.99 times that limit, with four fifths between 0.78 and 1.22 times, and all between 0.3 and 2.5. Another 70 weak scatterers, whose limit is under 5 µΩ·cm, gave 0.8 to 2.3 times, and 34 that were run with spin 0.2 to 1.9. In semimetals and other hosts with few carriers, 46 gave 0.1 to 3.3 times. That leaves out the cases that we call unresolved and ten whose guests lay in another place, and no larger amount was compared. The functionals share these errors, so their spread is no bound on them. This method narrowly passed its lab check on crystals. r²SCAN (or PBEsol, for three with moments) was off by a factor of 1.32 on average, where our limit for passing is 1.35, against the measured residual resistivities of 21 crystals with 2 to 26% of vacancies or solutes. It gave 0.6 to 1.3 times the measured value, but 3.5 times for one nitride whose perfect crystal is unstable. It put in the right order all ten pairs that differ only in amount, and whose measured values differ by over 20%. None had interstitials or exchanged atoms, and none was of NiAl, TiN, Ru, Mo, Rh or Ir."], "members": [{"member": "3.0 for each 100 of all its sites", "r²SCAN": 14.1, "PBEsol": 13.8, "LDA": 13.8}, {"member": "6.0 for each 100 of all its sites", "r²SCAN": 29.1, "PBEsol": 27.7, "LDA": 27.3}, {"member": "12.0 for each 100 of all its sites", "r²SCAN": 63.2, "PBEsol": 59.9, "LDA": 58.2}], "agreement": {"margin": 2.0, "all methods": {"on_each_member's_sign": {"agree": 3, "disagree": 0}, "on_each_pair's_order": {"agree": 3, "disagree": 0}}, "PBEsol against r²SCAN": {"on_each_member's_sign": {"agree": 3, "disagree": 0}, "on_each_pair's_order": {"agree": 3, "disagree": 0}, "mean_difference": -1.67, "mean_absolute_difference_as_percent_of_the_mean_size": 4.7, "mean_absolute_difference_in_changes_between_members_as_percent_of_their_mean_size": 6.1}, "LDA against r²SCAN": {"on_each_member's_sign": {"agree": 3, "disagree": 0}, "on_each_pair's_order": {"agree": 3, "disagree": 0}, "mean_difference": -2.37, "mean_absolute_difference_as_percent_of_the_mean_size": 6.7, "mean_absolute_difference_in_changes_between_members_as_percent_of_their_mean_size": 9.6}}}]}